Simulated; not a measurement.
{"formula": "Hg3SiTe2F6", "space_group": "C2/m", "property": "electric field gradients and quadrupole couplings", "method": {"name": "r²SCAN+rVV10", "program": "dft", "known_error": "These runs use's own PAW data, which differ from the ground state's."}, "notes": ["The gradients are for atoms at rest. Vzz is the tensor's principal value of largest size. A coupling is the size of eQVzz/h, for the isotope's tabulated quadrupole moment Q (Stone, IAEA, INDC(NDS)-0833, 2021). A site's number counts its element's sites in the structure's order.", "Spin–orbit coupling is left out, which can move the gradients at and beside Hg and Te. In our tests it moved some heavy elements' by next to nothing, and Bi's in Bi₂Se₃ by over half.", "The remaining notes are on the crystal's structure and ground state.", "The gap of a halide in r²SCAN+rVV10 is typically 25 to 35% too narrow, by our tests."], "caution": "Some of these results are doubtful; see the notes after them.", "structure": {"cell": {"a": 13.143, "b": 7.035, "c": 5.003, "beta": 99.59}, "sites": [["Hg", "2a", 0, 0, 0], ["Hg", "4f", 0.25, 0.25, 0.5], ["Si", "2d", 0, 0.5, 0.5], ["Te", "4i", 0.2041, 0, 0.0985], ["F", "4i", 0.405, 0, 0.6928], ["F", "8j", 0.0643, 0.327, 0.6994]], "relaxed_in": "r²SCAN+rVV10", "starting_structure": "a calculated one from the Alexandria database"}, "values": {"sites": {"Hg1": {"Vzz_1e21_V_per_m2": -65.1, "asymmetry": 0.14, "Vzz_axis": "towards a neighbouring Te", "isotope": "201Hg", "quadrupole_coupling_size_MHz": 609, "highest_NQR_line_MHz": 306}, "Hg2": {"Vzz_1e21_V_per_m2": -55.9, "asymmetry": 0.28, "Vzz_axis": "towards a neighbouring Te", "isotope": "201Hg", "quadrupole_coupling_size_MHz": 523, "highest_NQR_line_MHz": 265}, "Si": {"Vzz_1e21_V_per_m2": 0.26, "asymmetry": 0.36}, "Te": {"Vzz_1e21_V_per_m2": 14.5, "asymmetry": 0.97}, "F1": {"Vzz_1e21_V_per_m2": 11.2, "asymmetry": 0.06}, "F2": {"Vzz_1e21_V_per_m2": 11.5, "asymmetry": 0.17}}}, "ground_state": {"method": "r²SCAN+rVV10", "program": "dft", "energy_above_hull_meV_per_atom": 0, "magnetic_order": "none"}, "notes_on_the_results": {"notes": ["We haven't compared a gradient at Hg1 and Hg2 with measurement, so the known error doesn't cover it.", "Where the asymmetry is near 1, Vzz's sign and axis say little."]}, "run_times": {"this_property": ["r²SCAN+rVV10 single point with electric field gradients (12 atoms, 192 k-points): 43 s on 4 vCPUs (Intel Xeon)."]}}